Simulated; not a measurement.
{"formula": "MgIr2Ga", "space_group": "Fm-3m", "property": "Bader charges", "method": {"name": "r²SCAN, with Bader's analysis of the density", "program": "our DFT code", "known_error": "In our tests on over 100 crystals, our DFT code's and VASP's mean charges of an element differed by 0.01 e in the median, and by about 0.3 e at most, in perchlorates, where our DFT code's match a calculation with all the electrons."}, "notes": ["A Bader charge is not an oxidation state: in a salt it's usually smaller, and in an alloy it also counts how the atoms share the space.", "Our own script averages the atoms' charges, and gives any maximum of the density on a bond between two like atoms of a non-metal or metalloid to those atoms.", "Electrons between the atoms, as in an electride, count as an atom's unless the density has a maximum there.", "The values leave out spin–orbit coupling."], "values": {"mean_charges_e": {"Mg": 1.63, "Ir": -1.2, "Ga": 0.78}, "mean_basin_volumes_Å3": {"Mg": 4.5, "Ir": 20.6, "Ga": 10.4}}, "structure": {"cell": {"a": 6.08}, "sites": [["Mg", "4a", 0, 0, 0], ["Ir", "8c", 0.25, 0.25, 0.25], ["Ga", "4b", 0.5, 0.5, 0.5]], "relaxed_in": "r²SCAN", "starting_structure": "a calculated one from the Open Quantum Materials Database"}, "ground_state": {"method": "r²SCAN", "program": "our DFT code", "energy_above_hull_meV_per_atom": 0, "magnetic_order": "none"}, "run_times": {"this_property": ["Our DFT code, r²SCAN single point with Bader charges (4 atoms, 16×16×16 k-mesh): 10 s on 4 vCPUs (AMD EPYC)."]}}